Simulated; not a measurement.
{"formula": "LaMnCoP2", "space_group": "I-4m2", "property": "electric field gradients and quadrupole couplings", "method": {"name": "r²SCAN", "program": "dft", "known_error": "In our tests on 74 crystals, none a known magnet or with a U, 83 quadrupole couplings lay typically 10% from the measured ones, but small ones can be far off, and in four salts with nearly degenerate d orbitals Fe's Mössbauer splittings were mostly 1.6 to 3 times too large."}, "notes": ["The gradients are for atoms at rest. Vzz is the tensor's principal value of largest size. A coupling is the size of eQVzz/h, for the isotope's tabulated quadrupole moment Q (Stone, IAEA, INDC(NDS)-0833, 2021).", "The gradients are those of the magnetic state, whose order, uneven filling of the orbitals or slight distortion can give a site a gradient or an asymmetry that the structure's symmetry forbids. Where it makes a site's atoms differ, the largest is given. An NQR line leaves out the hyperfine field of that order, which would split it.", "The remaining notes are on the crystal's structure and ground state.", "r²SCAN puts the magnetic metals Cr, Fe and Co too low in energy beside many of their compounds, so one that has been made can seem unstable, most of all where that element is among its competing phases.", "r²SCAN can give a metal moments that are too large, or that the real one lacks, and can choose the wrong order."], "caution": "Some of these results are doubtful; see the notes after them.", "values": {"sites": {"La": {"Vzz_1e21_V_per_m2": -2.4, "asymmetry": 0.11, "isotope": "139La", "quadrupole_coupling_size_MHz": 11.9, "highest_NQR_line_MHz": 2.56}, "Mn": {"Vzz_1e21_V_per_m2": 0.91, "asymmetry": 0.31, "isotope": "55Mn", "quadrupole_coupling_size_MHz": 7.3, "highest_NQR_line_MHz": 2.15}, "Co": {"Vzz_1e21_V_per_m2": 2.66, "asymmetry": 0.03, "Vzz_axis": "along c", "isotope": "59Co", "quadrupole_coupling_size_MHz": 27.0, "highest_NQR_line_MHz": 5.79}, "P": {"Vzz_1e21_V_per_m2": -2.55, "asymmetry": 0.22}}}, "structure": {"cell": {"a": 3.826, "c": 11.583}, "sites": [["La", "2a", 0, 0, 0], ["Mn", "2c", 0, 0.5, 0.25], ["Co", "2d", 0, 0.5, 0.75], ["P", "4e", 0, 0, 0.3588]], "relaxed_in": "r²SCAN", "starting_structure": "a calculated one from the Open Quantum Materials Database"}, "ground_state": {"method": "r²SCAN", "program": "dft", "energy_above_hull_meV_per_atom": 133, "magnetic_order": "antiferromagnetic"}, "notes_on_the_results": {"notes": ["By Löwdin's projections, Co's d orbitals hold 7.89 electrons, and dxy + dx²−y² − (dxz + dyz)/2 − dz² is 0.00, with z along the axis of Vzz. These counts move charge from anions to cations, so they compare only between sites with like neighbours, and to about 0.03 electron. A positive imbalance makes Vzz more positive, but uneven p orbitals, which aren't counted, often outweigh it.", "At La, Mn and P, a coarser mesh of k-points may change the gradient by up to a quarter, or by 0.04 × 10²¹ V/m² where it is small.", "The remaining notes are on the crystal's structure and ground state.", "In its magnetic order, a distortion strains the crystal by up to 0.6%, which is averaged out in the structure that is given."]}, "run_times": {"this_property": ["r²SCAN single point with electric field gradients, 2 runs (10 atoms, spin-polarised): 52 s (1,152 k-points) and 79 s (2,352 k-points) on 16 vCPUs (AMD EPYC).", "r²SCAN single point (10 atoms, 640 k-points, spin-polarised): 38 s on 16 vCPUs (AMD EPYC).", "Together these used 45 vCPU-minutes."]}}